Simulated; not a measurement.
{"formula": "ZnGa2SeS3", "space_group": "P1", "property": "electric field gradients and quadrupole couplings", "method": {"name": "r²SCAN", "program": "dft", "known_error": "In our tests on 74 crystals, 83 quadrupole couplings of various elements lay typically 10% from the measured ones, and within 25% four times in five, though small ones can be far off."}, "notes": ["The gradients are for atoms at rest. Vzz is the tensor's principal value of largest size. A coupling is the size of eQVzz/h, for the isotope's tabulated quadrupole moment Q (Stone, IAEA, INDC(NDS)-0833, 2021). A site's number counts its element's sites in the structure's order.", "The remaining notes are on the crystal's structure and ground state.", "The gap in r²SCAN is typically 20 to 30% too narrow, by our tests."], "structure": {"cell": {"a": 5.367, "b": 5.395, "c": 6.439, "alpha": 113.85, "beta": 113.92, "gamma": 90.7}, "sites": [["Zn", "1a", 0, 0, 0], ["Ga", "1a", 0.5099, 0.4934, 0.0032], ["Ga", "1a", 0.7643, 0.2554, 0.5097], ["Se", "1a", 0.3805, 0.8648, 0.2775], ["S", "1a", 0.1361, 0.1239, 0.7465], ["S", "1a", 0.6237, 0.6164, 0.7463], ["S", "1a", 0.8846, 0.3821, 0.2589]], "relaxed_in": "r²SCAN", "starting_structure": "a calculated one from the Open Quantum Materials Database"}, "values": {"sites": {"Zn": {"Vzz_1e21_V_per_m2": 0.99, "asymmetry": 0.74, "isotope": "67Zn", "quadrupole_coupling_size_MHz": 2.91, "highest_NQR_line_MHz": 0.803}, "Ga1": {"Vzz_1e21_V_per_m2": 0.39, "asymmetry": 0.79, "Vzz_axis": "at 76° to its shortest bond (to S)", "isotope": "69Ga", "quadrupole_coupling_size_MHz": 1.61, "highest_NQR_line_MHz": 0.885}, "Ga2": {"Vzz_1e21_V_per_m2": -0.57, "asymmetry": 0.11, "Vzz_axis": "at 27° to its shortest bond (to S)", "isotope": "69Ga", "quadrupole_coupling_size_MHz": 2.37, "highest_NQR_line_MHz": 1.18}, "Se": {"Vzz_1e21_V_per_m2": -19.6, "asymmetry": 0.55}, "S1": {"Vzz_1e21_V_per_m2": -10.1, "asymmetry": 0.48, "isotope": "33S", "quadrupole_coupling_size_MHz": 17.0, "highest_NQR_line_MHz": 8.82}, "S2": {"Vzz_1e21_V_per_m2": -10.3, "asymmetry": 0.48, "isotope": "33S", "quadrupole_coupling_size_MHz": 17.3, "highest_NQR_line_MHz": 9.01}, "S3": {"Vzz_1e21_V_per_m2": -10.1, "asymmetry": 0.52, "isotope": "33S", "quadrupole_coupling_size_MHz": 16.9, "highest_NQR_line_MHz": 8.8}}}, "ground_state": {"method": "r²SCAN", "program": "dft", "energy_above_hull_meV_per_atom": 4, "magnetic_order": "none"}, "notes_on_the_results": {"notes": ["By Löwdin's projections, Ga1's p orbital along the axis of Vzz holds 0.57 electrons, and the two across it 0.56 each on average; Ga2's p orbital along the axis of Vzz holds 0.57 electrons, and the two across it 0.56 each on average. These counts move charge from anions to cations, so they compare only between sites with like neighbours, and to about 0.03 electron. In our tests an imbalance of under 0.2 electron followed the gradient poorly."]}, "run_times": {"this_property": ["r²SCAN single point with electric field gradients (7 atoms, 294 k-points): 25 s on 4 vCPUs (AMD EPYC).", "r²SCAN single point (7 atoms, 294 k-points): 43 s on 4 vCPUs (AMD EPYC).", "Together these used 4.5 vCPU-minutes."]}}